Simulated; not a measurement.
{"material": "Be₄B on ZnTe(110)", "family": "metallic compounds on III–V and II–VI semiconductors", "design": {"semiconductor": "ZnTe", "face": "(110)", "contact": "Be4B"}, "name": "Be₄B on ZnTe(110)", "semiconductor": "ZnTe", "semiconductor_face": "(110)", "contact": "Be4B", "contact_structure": "relaxed from COD 1511458", "contact_space_group": "P4/nmm", "spin": "none, so any magnetic order is left out", "terminating_element": null, "segregated_element": null, "method": "Periodic cells of alternating semiconductor and contact, each with two interfaces and its own orientation of the contact, which takes the strain. The learned potential PET-MAD chose each cell's endings and arrangement. Our DFT code then relaxed all but the semiconductor's middle in r²SCAN (PAW, 480 eV). A barrier joins r²SCAN's Fermi level to the bulk's HSE06 band edges through the electrostatic potential in that middle, with spin–orbit coupling in the valence edge. It and the interface energy are means of the cell's two interfaces. The interface energy is against the bulk semiconductor and the strained contact, whose strain energy is the learned potential's, at the chemical potentials given, which are in the middle of any range that is left free, and against the pure element for any added atoms. That with no reservoir has each cell at the potentials that favour it least, of those that the two crystals allow. A relaxation has settled once its forces are under 0.12 eV/Å and the next step promises under 0.03 eV, or once they are under 0.35 eV/Å and two steps have gained under 0.03 eV.", "check_against_measurements": {"summary": "This method failed its comparison with measurements on such contacts. Against 47 published barriers of cleanly laid contacts on III–V crystals, nearly all pure metals and two on an antimony-covered face, it was 0.30 eV off (root mean square), and 0.19 eV too low on average. The difference between two contacts on one crystal was 0.22 eV off, which is worse than the 0.17 eV of predicting none, though the difference between two semiconductors under one metal did beat that. These compounds, the ordered alloys and interface energies are unchecked. So these values are this method's, and aren't known to be a real contact's.", "properties": {}}, "notes": ["every interface is clean and at 0 K; the search lets the outer 3 to 4 Å of each crystal mix, which for a reactive metal can take up most or all of the contact, as that may be only 11 Å thick", "the search is short and can miss the lowest arrangement, and the barriers have no image lowering or band bending", "the k-mesh is shifted to leave out the zone's centre, so states at a band's very edge aren't sampled; a negative barrier means that the Fermi level lies in the band, and its size is rough", "VASP supplied the band edges' small steps from the k-mesh to the true extrema, and the spin–orbit shift", "the comparison with measurements above has no II–VI crystal; in a separate one, electron barriers on ZnS, ZnTe and CdTe were nearly 0.4 eV too low"], "caution": "Some of these results are doubtful; see the notes after them.", "electron_barrier_eV": 0.63, "hole_barrier_eV": 1.33, "hse06_band_gap_eV": 1.96, "interface_energy_J_per_m2": 1.18, "interface_energy_with_no_reservoir_J_per_m2": 1.41, "values_are": "means over the cells", "cells_without_a_result": 0, "barrier_standard_error_eV": 0.1, "barrier_standard_error_is": "from the 0.14 eV by which such a contact's cells usually scatter", "chemical_potentials_against_the_elements_eV": {"Zn": -0.57, "Te": -0.57, "Be": -0.01, "B": -0.04}, "cells": [{"contact_face": "(001)", "contact_strains_percent": [5.4, -0.6], "area_angstrom2": 105.8, "formula": "B36Be126Te56Zn50", "electron_barrier_eV": 0.64, "hole_barrier_eV": 1.32, "interface_energy_J_per_m2": 1.02, "k_mesh": [4, 4, 1], "largest_force_eV_per_angstrom": 0.049, "relaxation_settled": true, "thickest_mixed_layer_angstrom": 0.0, "contact_atoms": 162, "contact_atoms_over_3.6_angstrom_from_the_semiconductors": 120, "structure_from_the_learned_potential": {"lattice_angstrom": [[8.647, 6.115, 0.0], [-8.647, 6.115, 0.0], [5.758, -1.029, 42.277]], "species": ["Be", "Be", "Be", "Be", "Be", "Be", "Be", "Be", "Be", "Be", "Be", "Be", "Be", "Be", "Be", "Be", "Be", "Be", "B", "B", "B", "B", "B", "B", "B", "B", "B", "Be", "Be", "Be", "Be", "Be", "Be", "Be", "Be", "Be", "Be", "Be", "Be", "Be", "Be", "Be", "Be", "Be", "Be", "Te", "Te", "Te", "Te", "Zn", "Te", "Zn", "Zn", "Te", "Te", "Te", "Te", "Zn", "Zn", "Te", "Zn", "Zn", "Te", "Zn", "Zn", "Te", "Te", "Zn", "Te", "Zn", "Te", "Te", "Te", "Te", "Zn", "Zn", "Zn", "Zn", "Te", "Te", "Te", "Te", "Zn", "Zn", "Zn", "Zn", "Te", "Te", "Te", "Te", "Zn", "Zn", "Zn", "Zn", "Te", "Te", "Te", "Te", "Zn", "Zn", "Zn", "Zn", "Te", "Te", "Te", "Te", "Zn", "Zn", "Zn", "Zn", "Te", "Te", "Te", "Te", "Zn", "Zn", "Zn", "Zn", "Te", "Zn", "Zn", "Zn", "Zn", "Te", "Te", "Te", "Zn", "Te", "Zn", "Te", "Zn", "Te", "Zn", "Te", "Zn", "Zn", "Te", "Zn", "Zn", "Te", "Te", "Te", "Te", "Zn", "Zn", "Te", "Te", "Zn", "Te", "Te", "Te", "Be", "Be", "Be", "Be", "Be", "Be", "Be", "Be", "Be", "Be", "Be", "Be", "Be", "Be", "Be", "Be", "Be", "Be", "B", "B", "B", "B", "B", "B", "B", "B", "B", "Be", "Be", "Be", "Be", "Be", "Be", "Be", "Be", "Be", "Be", "Be", "Be", "Be", "Be", "Be", "Be", "Be", "Be", "B", "B", "B", "B", "B", "B", "B", "B", "B", "Be", "Be", "Be", "Be", "Be", "Be", "Be", "Be", "Be", "Be", "Be", "Be", "Be", "Be", "Be", "Be", "Be", "Be", "Be", "Be", "Be", "Be", "Be", "Be", "Be", "Be", "Be", "Be", "Be", "Be", "Be", "Be", "Be", "Be", "Be", "Be", "Be", "Be", "Be", "Be", "Be", "Be", "Be", "Be", "Be", "Be", "Be", "Be", "Be", "Be", "Be", "Be", "Be", "Be", "B", "B", "B", "B", "B", "B", "B", "B", "B"], "cartesian_positions_angstrom": [[-0.594, 4.16, -16.59], [0.399, 11.684, -16.59], [-3.454, 6.237, -16.575], [3.255, 9.613, -16.553], [6.154, 7.58, -16.548], [2.314, 2.161, -16.546], [1.362, 6.922, -16.537], [-1.55, 8.935, -16.54], [4.227, 4.865, -16.512], [-1.067, 6.583, -16.526], [6.621, 5.205, -16.516], [-5.861, 5.884, -16.522], [-0.095, 1.814, -16.513], [-2.981, 3.844, -16.513], [0.879, 9.263, -16.511], [1.83, 4.532, -16.497], [-3.924, 8.594, -16.485], [3.731, 7.26, -16.468], [-2.03, 5.218, -15.399], [7.611, 6.573, -15.394], [1.832, 10.617, -15.393], [0.846, 3.166, -15.38], [-4.893, 7.23, -15.376], [-0.099, 7.929, -15.37], [-2.97, 9.933, -15.359], [4.695, 8.623, -15.348], [2.781, 5.904, -15.337], [-0.498, 4.329, -14.463], [0.349, 11.583, -14.459], [6.66, 5.181, -14.402], [-3.492, 6.191, -14.406], [-1.059, 6.577, -14.394], [-5.833, 5.845, -14.388], [6.183, 7.629, -14.374], [2.255, 2.084, -14.37], [1.808, 4.536, -14.358], [-3.042, 3.908, -14.361], [3.295, 9.691, -14.358], [0.815, 9.304, -14.354], [1.243, 6.793, -14.342], [-1.488, 9.009, -14.332], [-0.088, 1.804, -14.33], [-3.963, 8.598, -14.306], [4.247, 4.873, -14.303], [3.78, 7.243, -14.289], [3.111, 3.483, -12.599], [5.421, 6.195, -12.571], [-1.531, 3.076, -12.566], [-7.291, 6.626, -12.523], [-0.588, 10.619, -12.52], [2.193, 8.311, -12.508], [0.098, 5.511, -12.499], [-4.465, 5.101, -12.499], [-2.374, 7.437, -12.467], [-4.353, 4.598, -9.864], [-0.11, 10.54, -9.836], [0.111, 4.844, -9.807], [2.148, 9.169, -9.781], [-2.048, 3.325, -9.691], [4.361, 4.745, -9.534], [2.222, 3.417, -9.28], [-2.295, 9.343, -9.204], [-2.11, 1.618, -7.664], [-0.06, 12.183, -7.61], [-4.383, 6.062, -7.583], [2.199, 7.699, -7.596], [-6.538, 7.575, -7.598], [0.078, 6.166, -7.502], [-2.188, 7.498, -7.468], [4.376, 6.217, -7.437], [-4.324, 4.586, -5.405], [0.0, 10.701, -5.405], [0.0, 4.586, -5.405], [4.324, 4.586, -5.405], [-2.162, 9.172, -5.405], [2.162, 3.057, -5.405], [2.162, 9.172, -5.405], [-2.162, 3.057, -5.405], [-2.162, 7.643, -3.243], [2.162, 1.529, -3.243], [2.162, 7.643, -3.243], [-2.162, 1.529, -3.243], [-8.647, 6.115, -3.243], [4.324, 6.115, -3.243], [-4.324, 6.115, -3.243], [0.0, 6.115, -3.243], [0.0, 10.701, -1.081], [4.324, 4.586, -1.081], [-4.324, 4.586, -1.081], [0.0, 4.586, -1.081], [2.162, 3.057, -1.081], [-2.162, 3.057, -1.081], [-2.162, 9.172, -1.081], [2.162, 9.172, -1.081], [2.162, 1.529, 1.081], [-2.162, 1.529, 1.081], [-2.162, 7.643, 1.081], [2.162, 7.643, 1.081], [4.324, 6.115, 1.081], [0.0, 6.115, 1.081], [-8.647, 6.115, 1.081], [-4.324, 6.115, 1.081], [4.324, 4.586, 3.243], [0.0, 4.586, 3.243], [0.0, 10.701, 3.243], [-4.324, 4.586, 3.243], [-2.162, 3.057, 3.243], [2.162, 9.172, 3.243], [2.162, 3.057, 3.243], [-2.162, 9.172, 3.243], [-2.162, 1.529, 5.405], [2.162, 7.643, 5.405], [2.162, 1.529, 5.405], [-2.162, 7.643, 5.405], [0.0, 6.115, 5.405], [-4.324, 6.115, 5.405], [4.324, 6.115, 5.405], [0.0, 0.0, 5.405], [-0.004, 4.578, 7.518], [2.151, 3.065, 7.513], [-2.186, 9.196, 7.536], [-2.153, 3.022, 7.56], [2.193, 9.174, 7.562], [-4.288, 4.578, 7.581], [-0.004, 10.677, 7.585], [4.295, 4.602, 7.623], [0.051, 6.206, 9.565], [-6.514, 7.497, 9.591], [-4.242, 6.179, 9.668], [-2.119, 7.704, 9.733], [-0.054, 12.168, 9.755], [6.44, 7.57, 9.766], [4.26, 6.082, 9.824], [2.209, 7.734, 9.824], [2.036, 3.223, 11.327], [-2.098, 3.427, 11.434], [0.05, 4.744, 11.673], [2.282, 9.444, 11.85], [-2.162, 9.156, 11.929], [-4.21, 4.85, 11.972], [4.218, 4.4, 12.002], [-0.024, 10.707, 12.031], [-6.709, 7.439, 14.622], [-4.212, 5.511, 14.662], [-0.149, 11.229, 14.659], [-2.135, 8.3, 14.664], [5.678, 6.625, 14.673], [3.728, 4.508, 14.679], [1.093, 6.191, 14.723], [2.794, 9.186, 14.725], [-1.221, 3.489, 14.754], [-0.555, 7.245, 16.447], [-0.08, 4.875, 16.461], [0.352, 2.487, 16.465], [4.227, 7.922, 16.489], [2.829, 2.896, 16.49], [-3.082, 6.794, 16.5], [-3.515, 9.306, 16.511], [-1.034, 9.69, 16.514], [1.274, 10.025, 16.517], [-2.521, 4.539, 16.52], [-2.074, 2.085, 16.524], [1.852, 7.625, 16.53], [7.131, 5.844, 16.546], [-5.389, 6.577, 16.549], [-7.817, 6.195, 16.562], [2.329, 5.18, 16.561], [4.671, 5.47, 16.614], [-4.826, 4.327, 16.619], [-1.548, 5.903, 17.498], [0.364, 8.623, 17.506], [1.346, 3.818, 17.519], [-4.43, 7.929, 17.529], [-0.577, 1.116, 17.534], [-3.482, 3.167, 17.539], [6.15, 4.502, 17.552], [3.281, 6.572, 17.551], [-6.359, 5.217, 17.557], [-0.599, 7.259, 18.626], [0.391, 2.479, 18.643], [-2.501, 4.532, 18.656], [1.335, 9.958, 18.669], [4.222, 7.928, 18.671], [-3.454, 9.265, 18.668], [7.102, 5.884, 18.68], [2.291, 5.205, 18.674], [-5.397, 6.583, 18.682], [-0.105, 4.861, 18.671], [-2.97, 6.92, 18.697], [2.766, 2.817, 18.698], [-2.018, 2.158, 18.704], [1.822, 7.578, 18.706], [-1.078, 9.61, 18.71], [-7.785, 6.233, 18.732], [4.714, 5.566, 18.748], [-4.927, 4.159, 18.748], [2.774, 8.936, 19.958], [-3.949, 5.538, 19.948], [-2.026, 8.257, 19.95], [5.669, 6.901, 19.961], [-1.064, 3.505, 19.938], [0.86, 6.22, 19.934], [-0.102, 10.974, 19.954], [1.82, 1.461, 19.957], [3.742, 4.186, 19.951], [1.814, 7.58, 20.854], [-4.913, 4.182, 20.871], [-2.992, 6.901, 20.852], [4.702, 5.544, 20.874], [-2.024, 2.149, 20.854], [-0.104, 4.865, 20.835], [-1.066, 9.618, 20.856], [-7.793, 6.218, 20.868], [2.78, 2.822, 20.852], [4.217, 7.917, 20.867], [-2.509, 4.52, 20.849], [-0.584, 7.238, 20.839], [7.106, 5.878, 20.865], [0.372, 2.479, 20.849], [2.298, 5.204, 20.856], [1.332, 9.956, 20.859], [-5.393, 6.552, 20.865], [-3.468, 9.278, 20.86], [2.77, 8.936, 22.074], [-3.944, 5.54, 22.068], [-2.021, 8.254, 22.064], [5.668, 6.905, 22.071], [-1.061, 3.508, 22.06], [0.852, 6.221, 22.061], [-0.104, 10.97, 22.077], [1.815, 1.466, 22.068], [3.734, 4.178, 22.066], [3.254, 6.566, 22.366], [-3.47, 3.164, 22.363], [-1.54, 5.883, 22.356], [6.148, 4.521, 22.365], [-0.585, 1.122, 22.37], [1.332, 3.841, 22.356], [0.374, 8.6, 22.369], [-6.358, 5.195, 22.374], [-4.436, 7.914, 22.362], [1.813, 7.577, 23.584], [-4.908, 4.181, 23.577], [-2.985, 6.897, 23.567], [4.699, 5.535, 23.565], [-2.025, 2.147, 23.574], [-0.102, 4.86, 23.569], [-1.069, 9.61, 23.586], [-7.79, 6.217, 23.591], [2.773, 2.822, 23.57], [4.225, 7.918, 23.579], [-2.502, 4.523, 23.563], [-0.582, 7.24, 23.581], [7.098, 5.88, 23.584], [0.377, 2.482, 23.575], [2.298, 5.197, 23.565], [1.336, 9.953, 23.6], [-5.392, 6.556, 23.579], [-3.471, 9.275, 23.562], [3.261, 6.556, 24.476], [-3.465, 3.165, 24.486], [-1.537, 5.879, 24.478], [6.139, 4.516, 24.488], [-0.584, 1.121, 24.485], [1.337, 3.84, 24.48], [0.376, 8.596, 24.5], [-6.348, 5.196, 24.501], [-4.432, 7.913, 24.476]]}, "structure_relaxed_in_r2scan": {"lattice_angstrom": [[8.647, 6.115, 0.0], [-8.647, 6.115, 0.0], [5.757, -1.024, 42.259]], "species": ["Be", "Be", "Be", "Be", "Be", "Be", "Be", "Be", "Be", "Be", "Be", "Be", "Be", "Be", "Be", "Be", "Be", "Be", "B", "B", "B", "B", "B", "B", "B", "B", "B", "Be", "Be", "Be", "Be", "Be", "Be", "Be", "Be", "Be", "Be", "Be", "Be", "Be", "Be", "Be", "Be", "Be", "Be", "Te", "Te", "Te", "Te", "Zn", "Te", "Zn", "Zn", "Te", "Te", "Te", "Te", "Zn", "Zn", "Te", "Zn", "Zn", "Te", "Zn", "Zn", "Te", "Te", "Zn", "Te", "Zn", "Te", "Te", "Te", "Te", "Zn", "Zn", "Zn", "Zn", "Te", "Te", "Te", "Te", "Zn", "Zn", "Zn", "Zn", "Te", "Te", "Te", "Te", "Zn", "Zn", "Zn", "Zn", "Te", "Te", "Te", "Te", "Zn", "Zn", "Zn", "Zn", "Te", "Te", "Te", "Te", "Zn", "Zn", "Zn", "Zn", "Te", "Te", "Te", "Te", "Zn", "Zn", "Zn", "Zn", "Te", "Zn", "Zn", "Zn", "Zn", "Te", "Te", "Te", "Zn", "Te", "Zn", "Te", "Zn", "Te", "Zn", "Te", "Zn", "Zn", "Te", "Zn", "Zn", "Te", "Te", "Te", "Te", "Zn", "Zn", "Te", "Te", "Zn", "Te", "Te", "Te", "Be", "Be", "Be", "Be", "Be", "Be", "Be", "Be", "Be", "Be", "Be", "Be", "Be", "Be", "Be", "Be", "Be", "Be", "B", "B", "B", "B", "B", "B", "B", "B", "B", "Be", "Be", "Be", "Be", "Be", "Be", "Be", "Be", "Be", "Be", "Be", "Be", "Be", "Be", "Be", "Be", "Be", "Be", "B", "B", "B", "B", "B", "B", "B", "B", "B", "Be", "Be", "Be", "Be", "Be", "Be", "Be", "Be", "Be", "Be", "Be", "Be", "Be", "Be", "Be", "Be", "Be", "Be", "Be", "Be", "Be", "Be", "Be", "Be", "Be", "Be", "Be", "Be", "Be", "Be", "Be", "Be", "Be", "Be", "Be", "Be", "Be", "Be", "Be", "Be", "Be", "Be", "Be", "Be", "Be", "Be", "Be", "Be", "Be", "Be", "Be", "Be", "Be", "Be", "B", "B", "B", "B", "B", "B", "B", "B", "B"], "cartesian_positions_angstrom": [[-0.59, 4.16, -16.571], [0.389, 11.684, -16.569], [-3.463, 6.242, -16.555], [3.259, 9.612, -16.53], [6.148, 7.579, -16.521], [2.31, 2.159, -16.522], [1.361, 6.92, -16.52], [-1.554, 8.938, -16.516], [4.225, 4.865, -16.48], [-1.073, 6.593, -16.511], [6.616, 5.21, -16.491], [-5.864, 5.884, -16.503], [-0.095, 1.812, -16.502], [-2.981, 3.846, -16.489], [0.88, 9.259, -16.494], [1.834, 4.529, -16.471], [-3.926, 8.597, -16.468], [3.726, 7.262, -16.457], [-2.028, 5.225, -15.382], [7.612, 6.571, -15.384], [1.834, 10.619, -15.377], [0.843, 3.171, -15.372], [-4.894, 7.226, -15.362], [-0.101, 7.929, -15.361], [-2.968, 9.94, -15.348], [4.694, 8.63, -15.338], [2.775, 5.907, -15.329], [-0.504, 4.317, -14.464], [0.37, 11.606, -14.452], [6.665, 5.18, -14.383], [-3.47, 6.219, -14.408], [-1.053, 6.581, -14.39], [-5.838, 5.848, -14.381], [6.182, 7.618, -14.353], [2.266, 2.102, -14.354], [1.801, 4.542, -14.338], [-3.04, 3.909, -14.35], [3.288, 9.672, -14.356], [0.803, 9.312, -14.354], [1.25, 6.796, -14.354], [-1.498, 9.002, -14.334], [-0.085, 1.801, -14.351], [-3.97, 8.611, -14.318], [4.246, 4.875, -14.278], [3.79, 7.233, -14.304], [3.102, 3.486, -12.58], [5.422, 6.211, -12.559], [-1.527, 3.108, -12.541], [-7.298, 6.616, -12.501], [-0.534, 10.547, -12.563], [2.152, 8.323, -12.464], [0.144, 5.521, -12.536], [-4.442, 5.064, -12.542], [-2.353, 7.425, -12.425], [-4.355, 4.611, -9.872], [-0.116, 10.539, -9.83], [0.119, 4.861, -9.81], [2.149, 9.176, -9.809], [-2.045, 3.345, -9.746], [4.355, 4.711, -9.539], [2.198, 3.406, -9.286], [-2.283, 9.319, -9.215], [-2.111, 1.635, -7.666], [-0.079, 12.172, -7.659], [-4.388, 6.051, -7.626], [2.209, 7.708, -7.587], [-6.544, 7.571, -7.577], [0.095, 6.164, -7.53], [-2.185, 7.492, -7.446], [4.387, 6.214, -7.471], [-4.324, 4.586, -5.405], [0.0, 10.701, -5.405], [0.0, 4.586, -5.405], [4.324, 4.586, -5.405], [-2.162, 9.172, -5.405], [2.162, 3.057, -5.405], [2.162, 9.172, -5.405], [-2.162, 3.057, -5.405], [-2.162, 7.643, -3.243], [2.162, 1.529, -3.243], [2.162, 7.643, -3.243], [-2.162, 1.529, -3.243], [-8.647, 6.115, -3.243], [4.324, 6.115, -3.243], [-4.324, 6.115, -3.243], [0.0, 6.115, -3.243], [0.0, 10.701, -1.081], [4.324, 4.586, -1.081], [-4.324, 4.586, -1.081], [0.0, 4.586, -1.081], [2.162, 3.057, -1.081], [-2.162, 3.057, -1.081], [-2.162, 9.172, -1.081], [2.162, 9.172, -1.081], [2.162, 1.529, 1.081], [-2.162, 1.529, 1.081], [-2.162, 7.643, 1.081], [2.162, 7.643, 1.081], [4.324, 6.115, 1.081], [0.0, 6.115, 1.081], [-8.647, 6.115, 1.081], [-4.324, 6.115, 1.081], [4.324, 4.586, 3.243], [0.0, 4.586, 3.243], [0.0, 10.701, 3.243], [-4.324, 4.586, 3.243], [-2.162, 3.057, 3.243], [2.162, 9.172, 3.243], [2.162, 3.057, 3.243], [-2.162, 9.172, 3.243], [-2.162, 1.529, 5.405], [2.162, 7.643, 5.405], [2.162, 1.529, 5.405], [-2.162, 7.643, 5.405], [0.0, 6.115, 5.405], [-4.324, 6.115, 5.405], [4.324, 6.115, 5.405], [0.0, 0.0, 5.405], [-0.005, 4.582, 7.511], [2.153, 3.068, 7.535], [-2.186, 9.201, 7.561], [-2.158, 3.019, 7.589], [2.193, 9.172, 7.598], [-4.288, 4.586, 7.57], [-0.002, 10.686, 7.576], [4.295, 4.614, 7.617], [0.059, 6.199, 9.595], [-6.512, 7.494, 9.584], [-4.226, 6.174, 9.692], [-2.109, 7.71, 9.736], [-0.059, 12.157, 9.791], [6.434, 7.568, 9.767], [4.242, 6.071, 9.874], [2.206, 7.748, 9.847], [2.041, 3.204, 11.351], [-2.122, 3.418, 11.464], [0.04, 4.72, 11.682], [2.278, 9.463, 11.92], [-2.163, 9.163, 11.964], [-4.208, 4.87, 11.972], [4.21, 4.403, 12.002], [-0.031, 10.725, 12.041], [-6.685, 7.426, 14.59], [-4.181, 5.52, 14.701], [-0.14, 11.186, 14.705], [-2.177, 8.32, 14.63], [5.669, 6.611, 14.661], [3.779, 4.434, 14.726], [1.093, 6.207, 14.721], [2.797, 9.22, 14.708], [-1.232, 3.486, 14.738], [-0.544, 7.233, 16.465], [-0.085, 4.873, 16.44], [0.347, 2.494, 16.479], [4.232, 7.913, 16.516], [2.818, 2.886, 16.496], [-3.081, 6.795, 16.521], [-3.529, 9.31, 16.517], [-1.043, 9.671, 16.52], [1.275, 10.022, 16.512], [-2.529, 4.54, 16.502], [-2.066, 2.102, 16.514], [1.85, 7.615, 16.517], [7.123, 5.846, 16.548], [-5.386, 6.58, 16.554], [-7.801, 6.216, 16.571], [2.335, 5.178, 16.548], [4.686, 5.49, 16.615], [-4.835, 4.316, 16.63], [-1.556, 5.904, 17.493], [0.362, 8.628, 17.501], [1.347, 3.822, 17.513], [-4.433, 7.929, 17.525], [-0.579, 1.111, 17.526], [-3.487, 3.168, 17.536], [6.149, 4.503, 17.544], [3.282, 6.568, 17.549], [-6.36, 5.223, 17.545], [-0.605, 7.256, 18.619], [0.389, 2.479, 18.632], [-2.498, 4.526, 18.636], [1.338, 9.956, 18.65], [4.218, 7.925, 18.666], [-3.45, 9.257, 18.658], [7.101, 5.881, 18.67], [2.285, 5.207, 18.656], [-5.401, 6.59, 18.674], [-0.108, 4.862, 18.644], [-2.97, 6.916, 18.686], [2.762, 2.821, 18.679], [-2.022, 2.158, 18.685], [1.816, 7.578, 18.685], [-1.074, 9.607, 18.695], [-7.794, 6.237, 18.718], [4.705, 5.566, 18.733], [-4.921, 4.157, 18.737], [2.773, 8.939, 19.949], [-3.954, 5.542, 19.947], [-2.028, 8.26, 19.943], [5.666, 6.905, 19.954], [-1.066, 3.506, 19.927], [0.858, 6.225, 19.924], [-0.106, 10.978, 19.952], [1.816, 1.464, 19.95], [3.741, 4.188, 19.949], [1.815, 7.581, 20.843], [-4.91, 4.182, 20.862], [-2.992, 6.902, 20.844], [4.705, 5.543, 20.865], [-2.025, 2.152, 20.845], [-0.104, 4.866, 20.824], [-1.069, 9.622, 20.848], [-7.792, 6.218, 20.859], [2.78, 2.823, 20.841], [4.218, 7.923, 20.86], [-2.51, 4.522, 20.841], [-0.582, 7.241, 20.833], [7.104, 5.879, 20.86], [0.373, 2.486, 20.84], [2.294, 5.206, 20.848], [1.333, 9.96, 20.851], [-5.391, 6.558, 20.86], [-3.466, 9.283, 20.855], [2.769, 8.938, 22.061], [-3.944, 5.544, 22.056], [-2.022, 8.256, 22.052], [5.667, 6.909, 22.058], [-1.061, 3.511, 22.045], [0.851, 6.224, 22.046], [-0.104, 10.972, 22.064], [1.814, 1.469, 22.055], [3.732, 4.18, 22.053], [3.254, 6.569, 22.37], [-3.469, 3.164, 22.368], [-1.539, 5.886, 22.361], [6.149, 4.523, 22.37], [-0.583, 1.126, 22.373], [1.333, 3.843, 22.361], [0.376, 8.601, 22.375], [-6.358, 5.196, 22.379], [-4.435, 7.916, 22.368], [1.812, 7.582, 23.584], [-4.907, 4.187, 23.576], [-2.985, 6.898, 23.563], [4.697, 5.539, 23.561], [-2.026, 2.149, 23.571], [-0.103, 4.864, 23.566], [-1.066, 9.615, 23.584], [-7.792, 6.219, 23.588], [2.774, 2.829, 23.57], [4.224, 7.922, 23.58], [-2.506, 4.528, 23.562], [-0.585, 7.244, 23.58], [7.099, 5.883, 23.582], [0.376, 2.487, 23.575], [2.3, 5.199, 23.564], [1.334, 9.956, 23.6], [-5.391, 6.557, 23.578], [-3.471, 9.279, 23.562], [3.258, 6.56, 24.472], [-3.464, 3.169, 24.477], [-1.54, 5.884, 24.473], [6.136, 4.522, 24.476], [-0.585, 1.127, 24.481], [1.335, 3.846, 24.472], [0.374, 8.598, 24.499], [-6.35, 5.203, 24.498], [-4.433, 7.918, 24.473]]}}, {"contact_face": "(001)", "contact_strains_percent": [5.4, -0.6], "area_angstrom2": 105.8, "formula": "B36Be125Te54Zn50", "electron_barrier_eV": 0.61, "hole_barrier_eV": 1.35, "interface_energy_J_per_m2": 1.34, "k_mesh": [4, 2, 1], "largest_force_eV_per_angstrom": 0.035, "relaxation_settled": true, "thickest_mixed_layer_angstrom": 0.0, "contact_atoms": 161, "contact_atoms_over_3.6_angstrom_from_the_semiconductors": 114, "structure_from_the_learned_potential": {"lattice_angstrom": [[4.324, 6.115, 0.0], [-12.971, 6.115, 0.0], [0.508, -0.284, 41.921]], "species": ["Be", "Be", "Be", "Be", "Be", "Be", "Be", "Be", "Be", "Be", "Be", "Be", "Be", "Be", "Be", "Be", "Be", "Be", "B", "B", "B", "B", "B", "B", "B", "B", "B", "Be", "Be", "Be", "Be", "Be", "Be", "Be", "Be", "Be", "Be", "Be", "Be", "Be", "Be", "Be", "Be", "Be", "Be", "Te", "Te", "Te", "Zn", "Te", "Te", "Zn", "Te", "Te", "Zn", "Te", "Te", "Zn", "Zn", "Zn", "Te", "Zn", "Zn", "Zn", "Te", "Te", "Te", "Zn", "Te", "Te", "Te", "Te", "Zn", "Zn", "Zn", "Zn", "Te", "Te", "Te", "Te", "Zn", "Zn", "Zn", "Zn", "Te", "Te", "Te", "Te", "Zn", "Zn", "Zn", "Zn", "Te", "Te", "Te", "Te", "Zn", "Zn", "Zn", "Zn", "Te", "Te", "Te", "Te", "Zn", "Zn", "Zn", "Zn", "Te", "Te", "Te", "Te", "Zn", "Zn", "Zn", "Zn", "Te", "Zn", "Zn", "Zn", "Te", "Zn", "Te", "Te", "Zn", "Te", "Zn", "Te", "Te", "Zn", "Zn", "Te", "Zn", "Zn", "Te", "Te", "Zn", "Zn", "Te", "Te", "Te", "Te", "Te", "Zn", "Te", "Zn", "Te", "Zn", "Zn", "Be", "Be", "Be", "Be", "Be", "Be", "Be", "Be", "Be", "Be", "Be", "Be", "Be", "Be", "Be", "Be", "Be", "B", "B", "B", "B", "B", "B", "B", "B", "B", "Be", "Be", "Be", "Be", "Be", "Be", "Be", "Be", "Be", "Be", "Be", "Be", "Be", "Be", "Be", "Be", "Be", "Be", "B", "B", "B", "B", "B", "B", "B", "B", "B", "Be", "Be", "Be", "Be", "Be", "Be", "Be", "Be", "Be", "Be", "Be", "Be", "Be", "Be", "Be", "Be", "Be", "Be", "Be", "Be", "Be", "Be", "Be", "Be", "Be", "Be", "Be", "Be", "Be", "Be", "Be", "Be", "Be", "Be", "Be", "Be", "Be", "Be", "Be", "Be", "Be", "Be", "Be", "Be", "Be", "Be", "Be", "Be", "Be", "Be", "Be", "Be", "Be", "Be", "B", "B", "B", "B", "B", "B", "B", "B", "B"], "cartesian_positions_angstrom": [[-0.99, 4.383, -16.516], [-5.303, 10.498, -16.565], [-9.134, 7.809, -16.566], [-5.794, 7.081, -16.556], [0.494, 2.348, -16.504], [-11.071, 6.429, -16.532], [-7.695, 5.737, -16.533], [-7.234, 9.153, -16.535], [2.419, 3.699, -16.51], [-4.37, 5.075, -16.494], [-3.846, 8.454, -16.499], [-2.428, 6.441, -16.466], [0.954, 5.731, -16.446], [-6.27, 3.708, -16.449], [-2.907, 3.032, -16.406], [-8.655, 11.169, -16.443], [-1.455, 0.991, -16.399], [-0.497, 7.793, -16.39], [-7.457, 7.443, -15.441], [-10.804, 8.121, -15.392], [-6.962, 10.815, -15.373], [-4.105, 6.785, -15.348], [-7.976, 4.054, -15.36], [-1.203, 2.727, -15.275], [-4.627, 3.375, -15.274], [-0.73, 6.062, -15.26], [2.664, 5.384, -15.267], [-9.11, 7.736, -14.46], [-0.877, 4.375, -14.405], [-5.315, 10.499, -14.444], [-5.816, 7.187, -14.432], [-7.809, 5.784, -14.405], [-10.949, 6.372, -14.407], [0.504, 2.393, -14.358], [-4.414, 5.094, -14.358], [-7.107, 9.094, -14.368], [2.445, 3.666, -14.341], [-4.071, 8.557, -14.336], [-2.45, 6.228, -14.3], [1.0, 5.745, -14.277], [-6.342, 3.719, -14.249], [-2.936, 3.172, -14.214], [-1.392, 0.997, -14.214], [-8.592, 11.18, -14.231], [-0.548, 7.798, -14.171], [-6.133, 5.649, -12.593], [-8.837, 9.171, -12.567], [0.55, 0.764, -12.529], [-9.399, 6.136, -12.526], [1.226, 7.495, -12.477], [-2.526, 8.01, -12.445], [-3.241, 5.073, -12.305], [-8.79, 4.761, -10.009], [-0.021, 4.648, -9.938], [-6.543, 3.174, -9.938], [-4.171, 4.511, -9.802], [-8.724, 10.942, -9.57], [-2.005, 3.236, -9.214], [-6.593, 9.617, -9.185], [2.124, 3.479, -9.152], [-2.176, 7.733, -7.719], [-0.112, 6.027, -7.66], [-8.637, 6.069, -7.635], [-4.251, 6.108, -7.604], [-6.46, 7.589, -7.591], [-10.788, 7.617, -7.516], [-2.234, 1.428, -7.456], [-0.004, 0.079, -7.418], [-8.647, 4.586, -5.405], [-4.324, 4.586, -5.405], [-8.647, 10.701, -5.405], [0.0, 4.586, -5.405], [-6.486, 9.172, -5.405], [-6.486, 3.057, -5.405], [2.162, 3.057, -5.405], [-2.162, 3.057, -5.405], [-6.486, 7.643, -3.243], [-2.162, 7.643, -3.243], [-10.809, 7.643, -3.243], [-2.162, 1.529, -3.243], [-8.647, 6.115, -3.243], [-4.324, 6.115, -3.243], [-12.971, 6.115, -3.243], [0.0, 6.115, -3.243], [-8.647, 4.586, -1.081], [-4.324, 4.586, -1.081], [-8.647, 10.701, -1.081], [0.0, 4.586, -1.081], [-6.486, 9.172, -1.081], [-6.486, 3.057, -1.081], [-10.809, 9.172, -1.081], [-2.162, 3.057, -1.081], [-6.486, 7.643, 1.081], [-2.162, 7.643, 1.081], [-10.809, 7.643, 1.081], [-2.162, 1.529, 1.081], [-8.647, 6.115, 1.081], [-4.324, 6.115, 1.081], [-12.971, 6.115, 1.081], [0.0, 6.115, 1.081], [-8.647, 4.586, 3.243], [-4.324, 4.586, 3.243], [-8.647, 10.701, 3.243], [0.0, 4.586, 3.243], [-6.486, 9.172, 3.243], [-6.486, 3.057, 3.243], [-10.809, 9.172, 3.243], [-2.162, 3.057, 3.243], [-6.486, 7.643, 5.405], [-2.162, 7.643, 5.405], [-10.809, 7.643, 5.405], [-2.162, 1.529, 5.405], [-8.647, 6.115, 5.405], [-4.324, 6.115, 5.405], [-12.971, 6.115, 5.405], [0.0, 6.115, 5.405], [-4.313, 4.546, 7.461], [-6.499, 3.1, 7.478], [-2.114, 3.059, 7.535], [-6.537, 9.177, 7.563], [0.054, 4.573, 7.591], [-10.777, 9.113, 7.613], [-8.681, 4.586, 7.633], [-8.669, 10.725, 7.634], [-4.409, 6.201, 9.46], [-2.154, 7.554, 9.53], [0.089, 6.175, 9.688], [-2.077, 1.564, 9.75], [-6.581, 7.662, 9.775], [-8.661, 6.042, 9.854], [-8.619, 12.186, 9.853], [-10.802, 7.614, 9.884], [-6.493, 3.347, 11.196], [-2.191, 3.547, 11.432], [-4.434, 4.798, 11.588], [0.066, 4.807, 11.964], [-10.772, 9.211, 11.994], [-6.516, 8.995, 12.072], [-8.614, 10.724, 12.113], [-8.656, 4.373, 12.186], [-6.801, 7.196, 14.293], [-3.229, 6.637, 14.394], [-10.385, 7.796, 14.4], [3.172, 5.318, 14.423], [-0.894, 2.28, 14.425], [-0.263, 5.907, 14.439], [-4.375, 2.875, 14.442], [-7.349, 3.572, 14.452], [-6.654, 9.316, 15.981], [-8.583, 7.549, 16.1], [-5.177, 6.854, 16.148], [-3.82, 4.78, 16.181], [0.921, 2.067, 16.16], [-10.143, 9.586, 16.171], [-10.569, 5.861, 16.183], [-7.138, 5.467, 16.193], [-2.474, 2.714, 16.237], [-0.488, 4.132, 16.239], [1.411, 5.454, 16.236], [-0.986, 0.665, 16.295], [-5.862, 3.457, 16.316], [-1.82, 6.119, 16.32], [-4.558, 10.203, 16.302], [0.017, 7.423, 16.335], [-3.302, 8.169, 16.335], [-8.302, 10.95, 16.326], [-8.835, 5.812, 17.173], [-5.48, 5.153, 17.204], [-2.168, 4.426, 17.236], [1.171, 3.77, 17.224], [-8.461, 9.242, 17.219], [-12.237, 6.462, 17.228], [-4.963, 8.536, 17.261], [1.682, 7.129, 17.29], [-1.644, 7.836, 17.327], [-8.634, 7.524, 18.304], [-5.264, 6.839, 18.344], [0.956, 2.063, 18.342], [-6.701, 8.843, 18.349], [-3.825, 4.802, 18.383], [-10.129, 9.572, 18.358], [-7.171, 5.472, 18.362], [-10.546, 6.164, 18.357], [-2.389, 2.75, 18.403], [-0.486, 4.088, 18.399], [1.421, 5.454, 18.406], [-0.978, 0.694, 18.426], [-5.701, 3.414, 18.441], [-4.762, 10.201, 18.418], [-1.932, 6.144, 18.454], [0.019, 7.5, 18.455], [-8.16, 10.892, 18.423], [-3.302, 8.181, 18.457], [-4.06, 3.079, 19.673], [-0.237, 5.795, 19.678], [-0.715, 2.401, 19.651], [-7.411, 3.759, 19.662], [-3.579, 6.475, 19.672], [-6.465, 10.561, 19.628], [-6.947, 7.168, 19.61], [3.124, 5.129, 19.657], [-10.324, 7.845, 19.607], [-3.819, 4.771, 20.573], [0.013, 7.493, 20.596], [-0.469, 4.096, 20.572], [-7.189, 5.467, 20.535], [-3.34, 8.175, 20.592], [-10.565, 6.149, 20.527], [-6.708, 8.865, 20.529], [-0.955, 0.709, 20.57], [-10.074, 9.542, 20.538], [-5.738, 3.411, 20.588], [-1.904, 6.133, 20.599], [-2.388, 2.73, 20.571], [-4.783, 10.221, 20.557], [-5.266, 6.825, 20.543], [-8.158, 10.902, 20.557], [-8.639, 7.505, 20.509], [1.447, 5.464, 20.571], [0.967, 2.067, 20.535], [-4.056, 3.072, 21.792], [-0.221, 5.79, 21.794], [-0.706, 2.399, 21.781], [-7.425, 3.773, 21.758], [-3.594, 6.468, 21.771], [-6.474, 10.566, 21.741], [-6.959, 7.169, 21.728], [3.13, 5.125, 21.769], [-10.318, 7.843, 21.738], [-5.506, 5.112, 22.054], [-1.651, 7.828, 22.085], [-2.147, 4.421, 22.082], [-8.879, 5.811, 22.024], [-5.031, 8.52, 22.038], [-12.252, 6.489, 22.054], [-8.396, 9.211, 22.033], [1.694, 7.161, 22.094], [1.216, 3.767, 22.06], [-5.755, 3.421, 23.277], [-1.91, 6.132, 23.282], [-2.38, 2.734, 23.321], [-4.792, 10.222, 23.219], [-5.275, 6.821, 23.226], [-8.152, 10.904, 23.266], [-8.634, 7.504, 23.217], [1.454, 5.459, 23.299], [0.977, 2.066, 23.266], [-3.828, 4.773, 23.269], [0.015, 7.482, 23.324], [-0.463, 4.097, 23.274], [-7.195, 5.464, 23.231], [-3.351, 8.17, 23.25], [-10.558, 6.148, 23.237], [-6.715, 8.86, 23.228], [-0.947, 0.705, 23.312], [-10.073, 9.539, 23.25], [-5.514, 5.122, 24.154], [-1.673, 7.837, 24.198], [-2.15, 4.438, 24.203], [-8.876, 5.804, 24.132], [-5.034, 8.518, 24.136], [-12.231, 6.483, 24.183], [-8.389, 9.202, 24.139], [1.697, 7.152, 24.239], [1.223, 3.758, 24.188]]}, "structure_relaxed_in_r2scan": {"lattice_angstrom": [[4.324, 6.115, 0.0], [-12.971, 6.115, 0.0], [0.501, -0.318, 41.886]], "species": ["Be", "Be", "Be", "Be", "Be", "Be", "Be", "Be", "Be", "Be", "Be", "Be", "Be", "Be", "Be", "Be", "Be", "Be", "B", "B", "B", "B", "B", "B", "B", "B", "B", "Be", "Be", "Be", "Be", "Be", "Be", "Be", "Be", "Be", "Be", "Be", "Be", "Be", "Be", "Be", "Be", "Be", "Be", "Te", "Te", "Te", "Zn", "Te", "Te", "Zn", "Te", "Te", "Zn", "Te", "Te", "Zn", "Zn", "Zn", "Te", "Zn", "Zn", "Zn", "Te", "Te", "Te", "Zn", "Te", "Te", "Te", "Te", "Zn", "Zn", "Zn", "Zn", "Te", "Te", "Te", "Te", "Zn", "Zn", "Zn", "Zn", "Te", "Te", "Te", "Te", "Zn", "Zn", "Zn", "Zn", "Te", "Te", "Te", "Te", "Zn", "Zn", "Zn", "Zn", "Te", "Te", "Te", "Te", "Zn", "Zn", "Zn", "Zn", "Te", "Te", "Te", "Te", "Zn", "Zn", "Zn", "Zn", "Te", "Zn", "Zn", "Zn", "Te", "Zn", "Te", "Te", "Zn", "Te", "Zn", "Te", "Te", "Zn", "Zn", "Te", "Zn", "Zn", "Te", "Te", "Zn", "Zn", "Te", "Te", "Te", "Te", "Te", "Zn", "Te", "Zn", "Te", "Zn", "Zn", "Be", "Be", "Be", "Be", "Be", "Be", "Be", "Be", "Be", "Be", "Be", "Be", "Be", "Be", "Be", "Be", "Be", "B", "B", "B", "B", "B", "B", "B", "B", "B", "Be", "Be", "Be", "Be", "Be", "Be", "Be", "Be", "Be", "Be", "Be", "Be", "Be", "Be", "Be", "Be", "Be", "Be", "B", "B", "B", "B", "B", "B", "B", "B", "B", "Be", "Be", "Be", "Be", "Be", "Be", "Be", "Be", "Be", "Be", "Be", "Be", "Be", "Be", "Be", "Be", "Be", "Be", "Be", "Be", "Be", "Be", "Be", "Be", "Be", "Be", "Be", "Be", "Be", "Be", "Be", "Be", "Be", "Be", "Be", "Be", "Be", "Be", "Be", "Be", "Be", "Be", "Be", "Be", "Be", "Be", "Be", "Be", "Be", "Be", "Be", "Be", "Be", "Be", "B", "B", "B", "B", "B", "B", "B", "B", "B"], "cartesian_positions_angstrom": [[-0.973, 4.413, -16.482], [-5.298, 10.521, -16.533], [-9.131, 7.878, -16.533], [-5.79, 7.115, -16.53], [0.486, 2.394, -16.468], [-11.067, 6.459, -16.492], [-7.694, 5.753, -16.512], [-7.222, 9.183, -16.519], [2.405, 3.744, -16.486], [-4.384, 5.097, -16.462], [-3.855, 8.491, -16.49], [-2.435, 6.49, -16.46], [0.961, 5.764, -16.427], [-6.264, 3.715, -16.441], [-2.921, 3.093, -16.376], [-8.664, 11.19, -16.434], [-1.452, 1.027, -16.373], [-0.488, 7.845, -16.365], [-7.451, 7.481, -15.405], [-10.796, 8.158, -15.351], [-6.961, 10.847, -15.34], [-4.111, 6.823, -15.32], [-7.982, 4.08, -15.336], [-1.188, 2.769, -15.234], [-4.629, 3.416, -15.253], [-0.739, 6.107, -15.233], [2.644, 5.42, -15.234], [-9.102, 7.729, -14.447], [-0.985, 4.44, -14.406], [-5.308, 10.572, -14.438], [-5.815, 7.194, -14.426], [-7.786, 5.805, -14.387], [-10.953, 6.407, -14.382], [0.522, 2.363, -14.338], [-4.4, 5.128, -14.347], [-7.173, 9.143, -14.386], [2.514, 3.682, -14.357], [-4.008, 8.565, -14.352], [-2.461, 6.3, -14.328], [0.979, 5.838, -14.289], [-6.33, 3.785, -14.264], [-2.941, 3.175, -14.192], [-1.411, 1.034, -14.188], [-8.607, 11.248, -14.25], [-0.554, 7.856, -14.159], [-6.107, 5.698, -12.566], [-8.85, 9.173, -12.536], [0.561, 0.775, -12.491], [-9.405, 6.2, -12.545], [1.218, 7.523, -12.441], [-2.574, 8.019, -12.384], [-3.183, 5.099, -12.336], [-8.763, 4.752, -10.023], [-0.021, 4.608, -9.932], [-6.501, 3.163, -9.984], [-4.156, 4.509, -9.808], [-8.706, 10.886, -9.577], [-2.019, 3.196, -9.218], [-6.547, 9.587, -9.198], [2.129, 3.444, -9.158], [-2.165, 7.738, -7.705], [-0.125, 6.02, -7.688], [-8.628, 6.046, -7.679], [-4.225, 6.093, -7.634], [-6.448, 7.575, -7.572], [-10.784, 7.598, -7.498], [-2.227, 1.404, -7.436], [0.002, 0.053, -7.448], [-8.647, 4.586, -5.405], [-4.324, 4.586, -5.405], [-8.647, 10.701, -5.405], [0.0, 4.586, -5.405], [-6.486, 9.172, -5.405], [-6.486, 3.057, -5.405], [2.162, 3.057, -5.405], [-2.162, 3.057, -5.405], [-6.486, 7.643, -3.243], [-2.162, 7.643, -3.243], [-10.809, 7.643, -3.243], [-2.162, 1.529, -3.243], [-8.647, 6.115, -3.243], [-4.324, 6.115, -3.243], [-12.971, 6.115, -3.243], [0.0, 6.115, -3.243], [-8.647, 4.586, -1.081], [-4.324, 4.586, -1.081], [-8.647, 10.701, -1.081], [0.0, 4.586, -1.081], [-6.486, 9.172, -1.081], [-6.486, 3.057, -1.081], [-10.809, 9.172, -1.081], [-2.162, 3.057, -1.081], [-6.486, 7.643, 1.081], [-2.162, 7.643, 1.081], [-10.809, 7.643, 1.081], [-2.162, 1.529, 1.081], [-8.647, 6.115, 1.081], [-4.324, 6.115, 1.081], [-12.971, 6.115, 1.081], [0.0, 6.115, 1.081], [-8.647, 4.586, 3.243], [-4.324, 4.586, 3.243], [-8.647, 10.701, 3.243], [0.0, 4.586, 3.243], [-6.486, 9.172, 3.243], [-6.486, 3.057, 3.243], [-10.809, 9.172, 3.243], [-2.162, 3.057, 3.243], [-6.486, 7.643, 5.405], [-2.162, 7.643, 5.405], [-10.809, 7.643, 5.405], [-2.162, 1.529, 5.405], [-8.647, 6.115, 5.405], [-4.324, 6.115, 5.405], [-12.971, 6.115, 5.405], [0.0, 6.115, 5.405], [-4.312, 4.546, 7.454], [-6.503, 3.095, 7.503], [-2.103, 3.062, 7.557], [-6.538, 9.178, 7.588], [0.067, 4.579, 7.582], [-10.767, 9.108, 7.639], [-8.677, 4.594, 7.633], [-8.664, 10.735, 7.631], [-4.436, 6.193, 9.469], [-2.158, 7.532, 9.526], [0.103, 6.172, 9.708], [-2.065, 1.567, 9.751], [-6.575, 7.685, 9.795], [-8.636, 6.036, 9.895], [-8.6, 12.18, 9.888], [-10.783, 7.618, 9.887], [-6.472, 3.296, 11.232], [-2.173, 3.555, 11.444], [-4.428, 4.783, 11.583], [0.078, 4.812, 11.958], [-10.755, 9.199, 12.043], [-6.49, 8.948, 12.185], [-8.591, 10.719, 12.128], [-8.632, 4.357, 12.182], [-6.78, 7.173, 14.259], [-3.199, 6.626, 14.365], [-10.392, 7.801, 14.375], [3.17, 5.336, 14.426], [-0.917, 2.285, 14.398], [-0.315, 5.949, 14.431], [-4.392, 2.864, 14.382], [-7.303, 3.611, 14.47], [-6.67, 9.315, 15.967], [-8.582, 7.544, 16.105], [-5.191, 6.851, 16.176], [-3.816, 4.786, 16.186], [0.91, 2.079, 16.143], [-10.16, 9.586, 16.176], [-10.592, 5.821, 16.194], [-7.156, 5.427, 16.226], [-2.455, 2.723, 16.227], [-0.495, 4.134, 16.223], [1.378, 5.474, 16.231], [-1.015, 0.671, 16.291], [-5.815, 3.443, 16.308], [-1.832, 6.126, 16.316], [-4.597, 10.208, 16.275], [0.012, 7.456, 16.316], [-3.292, 8.187, 16.3], [-8.297, 10.95, 16.338], [-8.846, 5.813, 17.154], [-5.485, 5.148, 17.194], [-2.171, 4.432, 17.221], [1.157, 3.782, 17.207], [-8.481, 9.247, 17.205], [-12.259, 6.469, 17.204], [-4.952, 8.536, 17.233], [1.662, 7.14, 17.268], [-1.645, 7.836, 17.302], [-8.653, 7.531, 18.288], [-5.271, 6.829, 18.337], [0.94, 2.084, 18.321], [-6.702, 8.842, 18.31], [-3.824, 4.801, 18.366], [-10.147, 9.58, 18.337], [-7.164, 5.472, 18.357], [-10.555, 6.175, 18.323], [-2.393, 2.746, 18.38], [-0.488, 4.088, 18.373], [1.411, 5.46, 18.383], [-1.001, 0.701, 18.401], [-5.708, 3.411, 18.42], [-4.766, 10.214, 18.37], [-1.935, 6.14, 18.425], [0.02, 7.497, 18.434], [-8.172, 10.903, 18.396], [-3.288, 8.172, 18.415], [-4.066, 3.08, 19.641], [-0.245, 5.802, 19.65], [-0.721, 2.406, 19.616], [-7.415, 3.766, 19.63], [-3.592, 6.478, 19.636], [-6.474, 10.572, 19.594], [-6.961, 7.171, 19.574], [3.114, 5.137, 19.63], [-10.334, 7.855, 19.576], [-3.817, 4.772, 20.542], [0.001, 7.5, 20.568], [-0.474, 4.1, 20.544], [-7.197, 5.474, 20.513], [-3.355, 8.183, 20.553], [-10.578, 6.158, 20.49], [-6.715, 8.871, 20.493], [-0.966, 0.717, 20.541], [-10.095, 9.55, 20.514], [-5.743, 3.408, 20.562], [-1.911, 6.135, 20.57], [-2.394, 2.74, 20.544], [-4.794, 10.216, 20.52], [-5.278, 6.836, 20.522], [-8.168, 10.909, 20.532], [-8.648, 7.52, 20.488], [1.439, 5.465, 20.546], [0.96, 2.087, 20.512], [-4.063, 3.08, 21.762], [-0.227, 5.794, 21.77], [-0.711, 2.404, 21.757], [-7.44, 3.78, 21.725], [-3.605, 6.477, 21.738], [-6.479, 10.571, 21.708], [-6.973, 7.181, 21.702], [3.126, 5.131, 21.741], [-10.329, 7.845, 21.714], [-5.513, 5.116, 22.05], [-1.658, 7.834, 22.079], [-2.155, 4.425, 22.081], [-8.888, 5.818, 22.028], [-5.043, 8.526, 22.034], [-12.257, 6.498, 22.056], [-8.404, 9.215, 22.031], [1.691, 7.169, 22.09], [1.203, 3.771, 22.063], [-5.76, 3.425, 23.27], [-1.911, 6.139, 23.278], [-2.397, 2.743, 23.325], [-4.8, 10.227, 23.223], [-5.277, 6.826, 23.225], [-8.163, 10.91, 23.258], [-8.646, 7.513, 23.222], [1.446, 5.467, 23.298], [0.967, 2.067, 23.276], [-3.839, 4.782, 23.266], [0.011, 7.484, 23.314], [-0.47, 4.114, 23.276], [-7.204, 5.472, 23.224], [-3.363, 8.176, 23.233], [-10.567, 6.156, 23.242], [-6.722, 8.868, 23.22], [-0.955, 0.707, 23.308], [-10.079, 9.56, 23.246], [-5.529, 5.126, 24.154], [-1.684, 7.845, 24.19], [-2.159, 4.45, 24.207], [-8.881, 5.813, 24.145], [-5.043, 8.523, 24.13], [-12.241, 6.484, 24.197], [-8.398, 9.21, 24.142], [1.694, 7.161, 24.245], [1.218, 3.76, 24.188]]}}], "notes_on_the_results": {"notes": ["in cell 1 the two interfaces together are rich in the semiconductor's anions, as the search could choose among a face's endings and add atoms; a real contact with fewer to draw on could have another barrier", "the search could add or remove atoms at the chemical potentials given, as if from a reservoir, and the interface energy includes what that gained; had the two crystals been their only source, with pure elements left over, the same cells would give 1.41 J/m², or less if those elements reacted in turn", "the calculated gap is 0.2 to 0.4 eV narrower than the measured one"]}, "run_times": ["structure search with the learned potential PET-MAD, 2 runs (265 to 268 atoms): 2,560 to 2,834 s each on 16 vCPUs (AMD EPYC).", "r²SCAN relaxation in our DFT code, 2 runs (265 to 268 atoms): 157 to 294 s each on 60 vCPUs (AMD EPYC).", "r²SCAN single point in our DFT code (268 atoms): 1,985 s on 60 vCPUs (Intel Xeon).", "r²SCAN single point in our DFT code (265 atoms): 245 s on 60 vCPUs (Intel Xeon)."]}